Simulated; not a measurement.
{"formula": "La3Cu3As4", "space_group": "I-43d", "property": "band gap under pressure", "method": {"name": "r²SCAN, from cells of slightly less and more volume with the shape and atoms relaxed, at 0 K", "program": "dft", "known_error": "In our tests of r²SCAN on nine mostly stiff crystals without moments, the gap's dE/d ln V was on average 1.0 eV from the measured one and its dE/dP 7 meV per GPa, though a soft crystal's error per GPa can be many times that."}, "caution": "Some of these results are doubtful; see the notes after them.", "structure": {"cell": {"a": 9.44}, "sites": [["La", "12a", 0.375, 0, 0.25], ["Cu", "12b", 0.875, 0, 0.25], ["As", "16c", 0.0751, 0.0751, 0.0751]], "relaxed_in": "r²SCAN", "starting_structure": "a calculated one from the Open Quantum Materials Database"}, "values": {"gap_slope_with_pressure_meV_per_GPa": 8.6, "gap_slope_with_log_volume_eV": -0.71, "least_direct_gap_slope_with_log_volume_eV": -0.71, "hydrostatic_bulk_modulus_GPa": 83.2}, "ground_state": {"method": "r²SCAN", "program": "dft", "energy_above_hull_meV_per_atom": 106, "band_gap_eV": 0.72, "magnetic_order": "none"}, "notes_on_the_results": {"notes": ["With 2% less and more volume (steps of 0.02 in ln V), and the shape and atoms relaxed, the pressure changes by +1.74 and −1.59 GPa, which is a bulk modulus of 83.2 GPa.", "The r²SCAN gap changes by +14 meV when squeezed and by −14 meV when stretched, so dE/d ln V is −0.71 eV and dE/dP is 8.6 meV per GPa.", "The gap stays direct, so the least direct gap has nearly the same slope.", "A slope of under 1 eV in the volume is within the method's error, so even its sign is unsure.", "The remaining notes are on the crystal's structure and ground state.", "At its size, the gap in r²SCAN is typically 20 to 40% too narrow, by our tests, and can be under half the real one."]}, "run_times": {"this_property": ["r²SCAN relaxation in a fixed cell, 3 runs (20 atoms, 5×5×5 k-mesh): from 10 s (1 step) to 40 s (3 steps) on 16 vCPUs (Intel Xeon), summing to 78 s.", "r²SCAN single point with band energies, 5 runs (20 atoms, 4×4×4 k-mesh, bands at 8 k-points): 32 to 41 s each on 4 vCPUs (Intel Xeon), summing to 3.1 min.", "Together these used 33 vCPU-minutes."]}}